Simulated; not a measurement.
{"formula": "SrCaCuS3", "space_group": "Cmcm", "property": "relaxed structure and formation energy", "method": {"name": "r²SCAN", "program": "dft", "known_error": "On compounds other than oxides and halides in our tests, it missed measured formation enthalpies by 0.06 eV per atom and volumes by 1.6% on average. Its competing phases and elements may have used any of our builds. Put on one zero, their energies agreed within 0.13 meV per atom in nine of ten, but about one magnetic run in fifty ended in another state."}, "notes": ["A learned potential took the relaxation's first steps, and DFT finished it. No distortion of lower symmetry was looked for, except any that an order of spins or orbitals brings, so the crystal may be unstable against one.", "The hull is built from a list of measured and predicted phases of these elements, in the same method. Most of those were relaxed by a learned potential and then loosely by DFT, which in a few left the potential's cell as it was.", "In our tests the cohesive energies of 22 transition metals missed by 0.4 eV per atom on average, and a compound carries its elements' errors in proportion.", "The states at the Fermi level are averaged over about 0.1 eV.", "A label such as S1 counts that element's sites, in the structure's order.", "Our list of phases has no other structure of this formula, so none was compared.", "r²SCAN can give a metal moments that are too large, or that the real one lacks, and can choose the wrong order."], "caution": "Some of these results are doubtful; see the notes after them.", "values": {"formation_energy_eV_per_atom": -1.631, "energy_above_hull_meV_per_atom": 108, "cohesive_energy_eV_per_atom": 4.4, "band_gap_eV": 0.0, "states_at_fermi_level_per_eV_per_atom": 0.38, "unenhanced_sommerfeld_coefficient_mJ_per_K2_per_mol_of_atoms": 0.9, "density_g_per_cm3": 3.51, "volume_Å3_per_atom": 22.63, "magnetic_order": "antiferromagnetic", "kind_of_order_is_decided_in_this_method": false, "net_moment_μB_per_formula_unit": 0.0, "dimensions_of_bonding": 3, "is_polar": false, "nearest_neighbours_Å": {"Cu–S": 2.28, "Ca–S": 2.79, "Sr–S": 3.02}, "neighbours": {"Sr": "8 S (6 at 3.02 and 2 at 3.80 Å) and 3 Cu at 3.57 Å [1 more S at 4.26 Å]", "Ca": "6 S (2 at 2.79 and 4 at 2.82 Å) [CaS₆ octahedron, angles 86 to 94°]", "Cu": "4 S (2 at 2.28 and 2 at 2.37 Å) [CuS₄ tetrahedron, angles 99 to 114°]", "S1": "2 Cu at 2.37 Å (114° apart), 2 Ca at 2.79 Å and 2 Sr at 3.02 Å", "S2": "1 Cu at 2.28 Å, 2 Ca at 2.82 Å and 3 Sr (2 at 3.02 and 1 at 3.80 Å)"}, "shortest_distances_of_other_pairs_Å": {"Ca–Cu": 3.3, "Sr–Sr": 3.98, "Ca–Ca": 3.98, "Cu–Cu": 3.98}, "lowest_mixture_of_other_formulas": [{"formula": "CaS", "space_group": "Fm-3m", "share_of_atoms": 0.333, "formation_energy_eV_per_atom": -2.461, "structure_is_from": "the Materials Project"}, {"formula": "SrS", "space_group": "Fm-3m", "share_of_atoms": 0.333, "formation_energy_eV_per_atom": -2.464, "structure_is_from": "the Materials Project"}, {"formula": "CuS", "space_group": "R-3m", "share_of_atoms": 0.333, "formation_energy_eV_per_atom": -0.293, "structure_is_from": "our own calculations"}], "energy_above_that_mixture_meV_per_atom": 108}, "structure": {"cell": {"a": 3.978, "b": 13.066, "c": 10.45}, "sites": [["Sr", "4c", 0, 0.2501, 0.25], ["Ca", "4a", 0, 0, 0], ["Cu", "4c", 0, 0.5232, 0.25], ["S", "4c", 0, 0.9243, 0.25], ["S", "8f", 0, 0.3631, 0.5846]], "relaxed_in": "r²SCAN", "before_relaxation": {"source": "a calculated one from the Alexandria database", "space_group": "Cmcm", "cell": {"a": 3.972, "b": 12.905, "c": 10.635}, "sites": [["Sr", "4c", 0, 0.2492, 0.25], ["Ca", "4a", 0, 0, 0], ["Cu", "4c", 0, 0.5257, 0.25], ["S", "4c", 0, 0.929, 0.25], ["S", "8f", 0, 0.3599, 0.5817]]}}, "notes_on_the_results": {"notes": ["Through its 8 S, Sr shares faces with 2 Sr, edges with 4 Sr, 6 Ca and 3 Cu, and corners with 4 Ca and 4 Cu. Through its 6 S, Ca shares edges with 6 Sr, 2 Ca and 4 Cu, and corners with 4 Sr and 2 Ca (Ca–S–Ca 139°). Through its 4 S, Cu shares edges with 3 Sr and 4 Ca, and corners with 4 Sr and 2 Cu (Cu–S–Cu 114°).", "The formation energy is relative to fcc Sr (ferromagnetic in r²SCAN, unlike the real metal; the moments lower that metal by about 8 meV per Sr atom), fcc Ca, fcc Cu and orthorhombic S₈.", "The CuS in the mixture lies 8 meV per atom below a measured form, which is in space group P6_3/mmc (COD 9009723).", "The magnetic order is undecided, since the lowest states are too close to rank with confidence.", "In its magnetic order, a distortion strains the crystal by up to 0.4% and shifts atoms by up to 0.02 Å, which is averaged out in the structure that is given."]}, "run_times": {"relaxation_and_ground_state": ["The learned potential PET-MAD, first guess at the structure, which DFT may not use (12 atoms): 11 s on 4 vCPUs (AMD EPYC).", "r²SCAN single point, 4 runs (12 atoms): from 14 s (144 k-points, light settings) to 33 s (144 k-points, spin-polarised, light settings) on 4 vCPUs (AMD EPYC), summing to 84 s.", "r²SCAN single point, 15 runs (spin-polarised): from 8 s (12 atoms, 160 k-points, light settings) to 47 s (24 atoms, 216 k-points) on 16 vCPUs (AMD EPYC), summing to 5.3 min.", "r²SCAN relaxation, 3 runs (spin-polarised): from 21 s (12 atoms, 180 k-points, 6 steps) to 60 s (24 atoms, 216 k-points, 5 steps) on 16 vCPUs (AMD EPYC), summing to 1.9 min.", "r²SCAN single point with band energies (24 atoms, 216 k-points, bands at 125 k-points, spin-polarised): 93 s on 16 vCPUs (AMD EPYC).", "Together these used 2.4 vCPU-hours."]}}